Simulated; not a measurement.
{"film": "Cu", "face": "Cu(111)", "precursor": "Cu(dmap)2", "co_reactants": ["HCOOH"], "abbreviations": {"Hdmap": "1-dimethylamino-2-propanol, C5H13NO", "dmap": "1-dimethylamino-2-propoxide, C5H12NO"}, "about": "A calculated cycle of thermal atomic layer deposition (ALD), in growth on one face of the film itself, so it says nothing of nucleation on another material. Its values are calculated, and use a measurement only where they say so. The precursor and the process may never have been tried, and volatility wasn't calculated. * marks an adsorbed species, (g) a gas and (s) a solid. Formulas show which atoms are joined, and no multiple bonds.", "caveat": "In rev-vdW-DF2's tests of this slab with Cl, CO and an adatom, a finer k-mesh than the energies' moved an energy of adsorption by up to 0.02 eV (1.4%), a wider cell (where the site was the same) by 0.03 eV (2.2%), and more held layers by 0.04 eV (3.0%), where the percentages are of those energies' mean size.", "series": ["Thermal ALD on Cu(111) with HCOOH, in which the metal's precursor changes", "Thermal ALD on Cu(111) from Cu(dmap)2, in which the co-reactant changes", "Thermal ALD from Cu(dmap)2 and HCOOH, in which the film or its face changes"], "conditions": "Cu(dmap)2 at 10 Pa for 2 s, then HCOOH at 100 Pa for 10 s, each followed by 5 s in vacuum.", "method": {"slab": "The slab was cut from the crystal at rev-vdW-DF2's lattice (a = 3.608 Å), and is 6.2 Å thick, with its lowest 50% of atoms held.", "dft": "Plane-wave PAW DFT in our DFT code. Each adsorbed fragment and each step was calculated alone on a slab about 11 to 14 Å wide. Learned potentials proposed poses and paths, and rev-vdW-DF2 gave the structures and the adsorbates' harmonic vibrations. r²SCAN+rVV10, optB88-vdW and RPBE are single points on those. optB88-vdW is close kin to rev-vdW-DF2, so their agreement shows little. RPBE has no dispersion, and can leave a molecule unbound on those structures, which acts as a false barrier to its landing, so its kinetics means little for bulky precursors.", "network": "The steps were listed by rule: the loss of each ligand, the scissions of small fragments, chosen transfers of H and of ligands, and the ways to volatile products. A step outside that list may be faster. A metal complex or silane that any of our cycles doses is taken only in the pose in which it lands, even where a step makes it on the face. Some have a form that is lower by 0.2 to about 2 eV, so such a step can be far too slow. A larger ligand breaks down only by the one or two routes that a rough search with the learned potential PET-MAD found easiest, and takes H in one order. That choice matters: for one Ru precursor, adding other cycles' carbon fragments cut the growth 7 to 600 times, and the precursor's own deposition thousands of times.", "rates": "Harmonic transition-state theory, on the adsorbates' own modes less a saddle's lowest, with those under 50 cm⁻¹ raised to that, and ideal gases with their full entropy. There's no tunnelling, and equivalent paths count once. Diffusion and a molecule's landing in its adsorbed state are assumed to have no barrier. An atom joins or leaves a solid, with no barrier, as a bare adatom. On a flat face a lone one usually lies well above the solid, so the last ligand may leave more easily at a real step or island. A metal atom can also do so with one of the face's O, as at a kink, and in a further run with one halogen. Either can give etching, which may or may not be real. Where DFT's layers of a compound film's own elements, or of Al or Zn, gather into islands, atoms also pass straight between those and the solids, which can speed etching as well as growth, though a step's values are a lone adatom's. Other atoms first have to leave theirs.", "simulation": "Our own mean-field rate equations, with 15 sites a nm² and nothing fitted to measurements, ran from the clean face for up to 100 cycles. Residues can go on building up for thousands, so even a growth that isn't marked as still changing may later fall, or stop. By-products never return, one with a metal, Si or B but no C or H leaves no faster than its vapour pressure in that functional allows (where it isn't also a reactant, and the calculated solids and 100 Pa of O2 can make it up; RPBE's is often many powers of ten above the others', and can give false etching), and the face keeps its structure. In a cycle, residues stay on top and block the face, and a solid that their chemical potentials favour is only noted. The precursor was also run by itself, on the steps that all its cycles on this face share, and once more with its metal's carbides, nitrides, oxides and phosphides free to grow and one atomic layer of the film within reach. Any carbon of its own can also become graphite, with no barrier, in a third such run, and in no other. In those three its own O, and its N except on a nitride, are crowded as its other fragments are. No other solid has a surface of its own, so the model can miss the growth of an oxide that ends a real window. The cycles ended sooner only where they repeated exactly, or were very slow to integrate. Any others are marked as still changing if their deposit varied by over 5% plus 0.005 atoms a nm² in the last 30, unless they swing. A swing's mean can depend on the time steps. Bare foreign adatoms that are under 1e-20 a site name no solid, unless the face also holds islands of them, or bare carbon chains.", "crowding": "A fragment's binding weakens as in DFT's layers of it, or of one with the same two or more atoms other than H, and steeply beyond the densest, which a small cell can make too sharp for a large ligand. Any other, and NH3, is raised by the layer's spreading pressure times its van der Waals footprint, and if it's volatile by at most its binding. Any attraction in DFT's layers is left out, unless single atoms gather into islands. A gas with a calculated vapour pressure counts as volatile above 1e-4 Pa, a sharp switch that can itself start or stop the growth. Only this cycle's own layers lend their curves, so another cycle on this face may crowd the same fragment differently. A molecule that may lie on top of the layer takes almost no room, so one that evaporates slowly can pile up past a layer. A metal complex's saddle is raised as its reactants are, and any other by the mean of its two sides. There are no hydrogen bonds between unlike species, so NH3 and H2O are hindered too much. In 5678 of our rev-vdW-DF2 calculations of a fragment or a saddle in a layer of another, made after this rule was chosen, the mean rise was 0.52 eV, and 0.80 eV by this rule, whose mean error was 0.50 eV (77% of the rises' mean size). 40% of those layers were of O, CO, Cl or F, and 75% on pure metals. A full layer can jam, since a step's products need their whole size in it, which can give a false lack of growth. Growth can be very sensitive to those sizes: making one residue 7% smaller cut one cycle's a hundredfold, and giving fragments that differ only in H their own sizes, in place of one, moved some onsets by over 200 K, in several functionals alike. The model also assumes that H crowds only H, that bare metal atoms crowd only each other, that a co-reactant's own O, N, halogen, Si, B, Al or Zn species crowd only each other (but for O beside a halide or oxide precursor), and that all the rest crowd each other. In DFT's layers those groups do crowd each other. The assumption stands in for a real layer's defects and for reactions on top of it, so the groups' amounts can add up to more than a real face holds. One further run has a single group. Where a layer was calculated in two cells, and its lone fragment binds more strongly in the wider one than in the narrower, that gain is left out, as is any smaller repulsion."}, "checks_against_measurements": ["This model missed our pass mark against published processes (70% of each outcome right, and temperatures within 50 K, better than guessing their median and 75% in order). So did an earlier version, whose cases guided its changes. It ran at its own doses, on flat faces, and is fitted to no case, but wasn't built blind to any. Growth counted, self-limited or not, at any temperature that the paper tried, unless one foreign solid stayed favoured. The figures are rev-vdW-DF2's. Its new cases are too few for a pass. Of 6 processes that grew the metal, it grew it in 3, but all of those are just old cases with one more dose. In 6 that grew an oxide or a nitride, it grew no metal, but nothing else either. For 7 precursors, its temperatures of decomposition were a mean 219 K from the published ones (42% of the absolute temperature; +162 K with its sign), or 120 K (23%; +40 K) if their carbon can become graphite, against 85 K for guessing their median. Many of the published ones are only upper bounds, and one is disputed. On the old cases, which are no test of the changes, it grew the metal in 19 of the 24 that did (RPBE in 4, and rev-vdW-DF2 in 2 if every adsorbate crowds every other), and wrongly in 3 of the 11 that didn't. It was off by 78 K (16%; +58 K) in 18 lowest reported temperatures of growth, against 47 K for guessing, and by 267 K (50%; +255 K) in 8 of decomposition, or 126 K (24%; +37 K) with graphite, against 86 K. Temperatures outside 50 to 650 °C count as those ends, and without graphite 9 of the 15 precursors didn't decompose below 650 °C. Most of the processes that grew the metal burn the ligands of Ru, Rh or Ir, and none confirms the model's growth from a chloride, or of a silicide or an aluminide.", "The model also missed our pass mark on published processes for Co, Cu, Ni, Pt, W and four nitrides, with no silicide or aluminide among them. They were listed beforehand, but the model was then changed after runs on closely related cycles, and a few weren't calculated. In rev-vdW-DF2 it grew the metal in 13 of 15 that did (7 if every adsorbate crowds every other, and 4 in RPBE), though two of those were only a Cu precursor's own decomposition. The count stayed at 13 until more of nitrogen's steps were added, which made it 14, but that came after these results had been seen, so the gain is no test. It grew the metal in just 2 of 12 more that had been set aside as poorer tests. It grew a conducting nitride in 2 of 10 that did, and only from 450 °C. Of 28 that gave an oxide, another nitride or nothing, it wrongly grew the conductor in 11 (4 with that crowding), and nothing in 14. With O₂ or O₃ as the only co-reactant, all 12 processes of Co, Cu, Ni and W really gave oxides, but it gave the metal in 7. It was off by a mean 122 K (23% of the absolute temperature; +89 K with its sign) in 11 lowest reported temperatures of growth, most of all on the nitrides, against 79 K for guessing their median. In 11 temperatures of decomposition, many only bounds and none on Cu or Ni, it was off by 264 K (51%; +264 K), or 135 K (26%; +84 K) with graphite, against 66 K. Those figures count as 650 °C the 2 that didn't grow below that, and the 7 that didn't decompose (1 with graphite).", "Against the tabulated enthalpies of 26 whole reactions of 12 precursors (halides, carbonyls and RuO₄), for each molecule of precursor, the mean absolute error was 1.57 eV (47% of the mean size) in rev-vdW-DF2, 1.59 (47%) in r²SCAN+rVV10, 1.94 (57%) in optB88-vdW and 1.76 (52%) in RPBE. Every one was too far uphill in every method, so the methods' spread doesn't show this error. VASP repeated three of them in all but RPBE, and was a further 0.05 to 0.36 eV uphill (2% to 13% of the error). In rev-vdW-DF2, 93 differences between them of over 0.3 eV (5.1 on average) were 15% off, and 95% had the right sign. So rev-vdW-DF2 missed our pass mark (0.5 eV and 15%). For 3 that burn two precursors' ligands, the mean absolute error was 5.53 eV (8.9% of the mean size) in rev-vdW-DF2, 4.46 (7.1%) in r²SCAN+rVV10, 5.67 (9.1%) in optB88-vdW and 4.88 (7.8%) in RPBE. So rev-vdW-DF2 missed our pass mark (the same).", "Against 15 barriers of small molecules on Ru, Rh, Ir and NiAl, derived from measurements (three are those of functionals that match molecular beams, one of them RPBE), the mean absolute error was 0.41 eV (46% of the mean size) in rev-vdW-DF2, 0.50 (55%) in r²SCAN+rVV10, 0.35 (39%) in optB88-vdW and 0.16 (18%) in RPBE. On average rev-vdW-DF2 put the 7 from the gas 0.56 eV (77%) too low, the 5 splittings on the surface 0.29 eV (31%) too low and the 3 recombinations 0.28 eV (22%) too high. In rev-vdW-DF2, 29 differences between them of over 0.2 eV (0.87 on average) were 58% off, and 86% had the right sign. So rev-vdW-DF2 missed our pass mark (0.2 eV and 25%, with differences under 50% off and 85% right in sign). RPBE met it. Trends between faces are barely tested. No measured case had a halogen, a precursor or a large ligand, or was on Mo or a silicide.", "Against 9 binding energies of H, O and small molecules on Ru, Rh and Ir, derived from measurements, the mean absolute error was 0.33 eV (29% of the mean size) in rev-vdW-DF2, 0.49 (43%) in r²SCAN+rVV10, 0.33 (29%) in optB88-vdW and 0.29 (25%) in RPBE. In rev-vdW-DF2, all of them were too strong. RPBE's error is mostly that of NH₃ and two alkanes, which it binds too weakly or not at all. In rev-vdW-DF2, 7 differences between them of over 0.2 eV (0.61 on average) were 25% off, and 100% had the right sign. So rev-vdW-DF2 missed our pass mark (0.2 eV and 25%, with differences under 50% off and 85% right in sign). Trends between faces are barely tested. No measured case had a halogen, a precursor or a large ligand, or was on Mo or a compound."], "this_network": {"fragments": 88, "steps": {"with a saddle": 143, "with no saddle on their lowest proposed path": 2, "with an estimated top": 1}, "layers": 18}, "how_steps_are_given": "Each functional's list is the reaction energy and the barrier (electronic, in eV), and log10 of the rate constant per second at 200, 300 and 400 °C. All are for the bare face, and count from reactants that lie apart, so crowding changes them. A rate is the constant times each reactant's coverage, and a landing's is for one site at its dose's pressure. The bonds and the prefactor are rev-vdW-DF2's, and the prefactor goes with the electronic barrier at 300 °C. The lists of fastest steps rank only scissions, chosen transfers and desorption, and not additions or most other reverse steps, which may be faster.", "cycle": {"simulation": "rev-vdW-DF2's at 50 °C", "outcome": "unlimited growth", "its last cycle's balance for each Cu atom, to two figures, without traces but with side reactions, which an endless supply of gas can make huge": "Cu(dmap)2(g) → Cu(s) + 0.32 Hdmap(g) + 1.7 CH3N(CH3)CH2C(CH3)O(g) + 0.69 H2(g)", "route": "One closed route along that cycle's net flows, for one unit of Cu. Others run beside it, so its net reaction needn't be the balance. On balance this route takes up no HCOOH.", "net": {"reaction": "Cu(dmap)2(g) → Cu(s) + Hdmap(g) + CH3N(CH3)CH2C(CH3)O(g)", "electronic energy, and free energy at 200, 300 and 400 °C with each gas at 1 bar, in eV": {"rev-vdW-DF2": [-0.6, -1.71, -1.93, -2.14], "r²SCAN+rVV10": [-0.34, -1.45, -1.67, -1.89], "optB88-vdW": [-0.47, -1.58, -1.8, -2.01], "RPBE": [-1.09, -2.2, -2.42, -2.64]}, "agreement": "The functionals agree on the sign at 300 °C, where they differ by up to 0.75 eV, or 38% of its mean size.", "by_other_methods": {"about": "Enthalpy at 298 K, partly from measurement. The gases and the solid's free atoms are in each method, in Gaussians, with rev-vdW-DF2's vibrations. The atoms condense by their elements' measured enthalpies of sublimation (CRC Handbook, 2000), and a compound forms from its elements in rev-vdW-DF2. It has no spin–orbit coupling, whose lowering of a heavy atom would put deposition further downhill. No rate or simulation uses it. Against the tabulated enthalpies of 12 reductions of gaseous halides and oxides by H₂, the mean absolute error was 0.46 eV (20% of the mean size) in ωB97M-V, 0.55 (23%) in ωB97M(2) and 0.35 (15%) in CCSD(T). So ωB97M-V missed our pass mark (0.5 eV and 15%). On the 26 reactions by which the slabs' methods were checked, the mean absolute error was 0.72 eV (21% of the mean size) in ωB97M-V, 0.85 (25%) in ωB97M(2) and 0.32 (9.4%) in CCSD(T). On the 3 that burn ligands, the mean absolute error was 1.68 eV (2.7% of the mean size) in ωB97M-V, 1.68 (2.7%) in ωB97M(2) and 0.32 (2.1%) in CCSD(T) (on the 1 that gave a value). No scored case had Rh or Ir.", "enthalpy_at_25_°C_eV": {"ωB97M-V": -0.47, "ωB97M(2)": -0.42}}}, "doses": [{"dose": "Cu(dmap)2", "sum": "Cu(dmap)2(g) → Cu(s) + Hdmap(g) + CH3N(CH3)CH2C(CH3)O(g)", "steps": [{"step": "Cu(dmap)2(g) → Cu(dmap)2*", "rev-vdW-DF2": [-2.25, 0.0, 3.7, 3.7, 3.6], "r²SCAN+rVV10": [-2.65, 0.0, 3.7, 3.7, 3.6], "optB88-vdW": [-2.51, 0.0, 3.7, 3.7, 3.6], "RPBE": [0.02, 0.02, -2.1, -1.9, -1.8]}, {"step": "Cu(dmap)2* → Cu(CH3N(CH3)CH2C(CH3)O)(dmap)* + H*", "rev-vdW-DF2": [0.14, 0.81, 6.4, 7.6, 8.5], "r²SCAN+rVV10": [0.08, 0.78, 6.6, 7.8, 8.7], "optB88-vdW": [0.21, 0.86, 5.8, 7.1, 8.1], "RPBE": [-0.06, 0.95, 4.8, 6.4, 7.4], "bonds_at_the_saddle": "C–H 1.72 Å", "log10_prefactor": 14.7}, {"step": "Cu(CH3N(CH3)CH2C(CH3)O)(dmap)* → Cu(dmap)* + CH3N(CH3)CH2C(CH3)O*", "note": "Its lowest proposed path had no saddle. Any further barrier is the height of a pose on that path over the lowest one.", "rev-vdW-DF2": [0.1, 0.14, 11.6, 11.9, 12.1], "r²SCAN+rVV10": [0.0, 0.1, 12.1, 12.5, 12.7], "optB88-vdW": [0.13, 0.13, 11.3, 11.6, 11.9], "RPBE": [0.32, 0.37, 9.3, 10.0, 10.5], "log10_prefactor": 13.2}, {"step": "CH3N(CH3)CH2C(CH3)O* → CH3N(CH3)CH2C(CH3)O(g)", "rev-vdW-DF2": [0.86, 0.86, 9.5, 10.9, 11.9], "r²SCAN+rVV10": [1.2, 1.2, 5.9, 8.0, 9.4], "optB88-vdW": [1.0, 1.0, 8.0, 9.7, 10.9], "RPBE": [-0.52, 0.0, 13.0, 13.1, 13.1], "log10_prefactor": 18.5}, {"step": "Cu(dmap)2* + H* → Cu(dmap)* + Hdmap*", "note": "Its top is the highest of several saddles.", "rev-vdW-DF2": [-0.18, 0.75, 6.0, 7.3, 8.2], "r²SCAN+rVV10": [-0.1, 0.9, 4.3, 5.9, 7.1], "optB88-vdW": [-0.13, 0.77, 5.6, 7.0, 8.0], "RPBE": [-0.28, 0.86, 4.8, 6.3, 7.4], "bonds_at_the_saddle": "Cu–O 1.95 Å, O–H 1.49 Å", "log10_prefactor": 13.8}, {"step": "Cu(dmap)* → Cu* + dmap*", "rev-vdW-DF2": [0.28, 0.6, 7.0, 8.0, 8.8], "r²SCAN+rVV10": [0.29, 0.63, 6.6, 7.7, 8.5], "optB88-vdW": [0.26, 0.57, 7.2, 8.2, 8.9], "RPBE": [0.52, 0.63, 6.7, 7.8, 8.5], "bonds_at_the_saddle": "Cu–N 3.01 Å", "log10_prefactor": 13.3}, {"step": "Cu(dmap)* + dmap* → Cu(dmap)2*", "rev-vdW-DF2": [0.47, 0.73, 5.4, 6.7, 7.6], "r²SCAN+rVV10": [0.74, 0.88, 3.7, 5.3, 6.5], "optB88-vdW": [0.4, 0.66, 6.1, 7.3, 8.1], "RPBE": [0.17, 0.76, 5.1, 6.4, 7.4], "bonds_at_the_saddle": "Cu–O 2.57 Å", "log10_prefactor": 13.1}, {"step": "Hdmap* → Hdmap(g)", "rev-vdW-DF2": [0.78, 0.78, 9.6, 10.9, 11.8], "r²SCAN+rVV10": [1.07, 1.07, 6.5, 8.4, 9.6], "optB88-vdW": [0.94, 0.94, 8.0, 9.5, 10.6], "RPBE": [-0.55, 0.0, 13.0, 13.1, 13.1], "log10_prefactor": 17.8}, {"step": "Cu* → Cu(s)", "reaction_energy_eV": {"rev-vdW-DF2": -0.81, "r²SCAN+rVV10": -0.97, "optB88-vdW": -0.76, "RPBE": -0.7}}]}]}, "competing_reactions": {"fastest_steps_of_each_reactant_and_ligand": {"Cu(dmap)2*": [{"step": "Cu(dmap)2* → Cu(dmap)* + dmap*", "rev-vdW-DF2": [-0.47, 0.26, 9.4, 9.9, 10.2], "r²SCAN+rVV10": [-0.74, 0.14, 10.6, 10.9, 11.1], "optB88-vdW": [-0.4, 0.27, 9.3, 9.8, 10.2], "RPBE": [-0.17, 0.59, 5.8, 6.9, 7.7], "bonds_at_the_saddle": "Cu–O 2.57 Å", "log10_prefactor": 12.1}, {"step": "Cu(dmap)2* → Cu(CH3N(CH3)CH2C(CH3)O)(dmap)* + H*", "values": "as above"}, {"step": "Cu(dmap)2* + H* → Cu(dmap)* + Hdmap*", "values": "as above"}, {"step": "Cu(dmap)2* → Cu(dmap)2(g)", "rev-vdW-DF2": [2.25, 2.25, -5.4, -1.3, 1.5], "r²SCAN+rVV10": [2.65, 2.65, -9.7, -4.8, -1.5], "optB88-vdW": [2.51, 2.51, -8.2, -3.6, -0.4], "RPBE": [-0.02, 0.0, 13.0, 13.1, 13.1], "log10_prefactor": 18.4}], "HCOOH*": [{"step": "dmap* + HCOOH* → Hdmap* + HCOO*", "note": "Its lowest proposed path had no saddle. Any further barrier is the height of a pose on that path over the lowest one.", "rev-vdW-DF2": [-0.07, 0.01, 12.8, 12.7, 12.6], "r²SCAN+rVV10": [0.02, 0.1, 11.9, 12.0, 12.0], "optB88-vdW": [-0.11, 0.0, 13.0, 12.9, 12.8], "RPBE": [-0.28, 0.06, 12.3, 12.3, 12.3], "log10_prefactor": 12.8}, {"step": "HCOOH* → HCOOH(g)", "rev-vdW-DF2": [0.42, 0.42, 11.9, 12.5, 12.9], "r²SCAN+rVV10": [0.62, 0.62, 9.8, 10.8, 11.5], "optB88-vdW": [0.47, 0.47, 11.4, 12.1, 12.6], "RPBE": [-0.11, 0.0, 13.0, 13.1, 13.1], "log10_prefactor": 16.2}, {"step": "HCOOH* → HCOO* + H*", "rev-vdW-DF2": [-0.37, 0.62, 8.1, 9.0, 9.6], "r²SCAN+rVV10": [-0.61, 0.58, 8.5, 9.3, 9.8], "optB88-vdW": [-0.38, 0.63, 8.0, 8.9, 9.5], "RPBE": [-0.16, 0.73, 6.9, 8.0, 8.7], "bonds_at_the_saddle": "O–H 1.53 Å", "log10_prefactor": 14.4}], "dmap*": [{"step": "dmap* + HCOOH* → Hdmap* + HCOO*", "values": "as above"}, {"step": "dmap* → CH3N(CH3)CH2C(CH3)O* + H*", "rev-vdW-DF2": [0.72, 1.18, 2.8, 4.7, 6.1], "r²SCAN+rVV10": [0.82, 1.28, 1.8, 3.8, 5.3], "optB88-vdW": [0.74, 1.22, 2.4, 4.4, 5.8], "RPBE": [0.42, 1.1, 3.7, 5.4, 6.7], "bonds_at_the_saddle": "C–H 1.68 Å", "log10_prefactor": 15.1}]}, "the_precursor_alone": {"about": "One dose and purge of the precursor on the clean face at 400 °C, in rev-vdW-DF2's simulation.", "gases_given_off_less_taken_up_per_nm2": {"CH3N(CH3)CH2C(CH3)O(g)": 250000, "Cu(dmap)2(g)": -120000, "H2(g)": 120000, "Hdmap(g)": 360}, "left_on_each_nm2": {}, "one_of_its_routes": "Cu(dmap)2(g) → Cu(s) + 2 CH3N(CH3)CH2C(CH3)O(g) + H2(g)", "steps": [{"step": "Cu(dmap)2(g) → Cu(dmap)2*", "values": "as above"}, {"step": "Cu(dmap)2* → Cu(dmap)* + dmap*", "values": "as above"}, {"step": "Cu(dmap)* → Cu* + dmap*", "values": "as above"}, {"step": "dmap* → CH3N(CH3)CH2C(CH3)O* + H*", "times": "2", "values": "as above"}, {"step": "CH3N(CH3)CH2C(CH3)O* → CH3N(CH3)CH2C(CH3)O(g)", "times": "2", "values": "as above"}, {"step": "2 H* → H2*", "rev-vdW-DF2": [0.37, 0.91, 4.5, 6.2, 7.4], "r²SCAN+rVV10": [0.67, 1.01, 3.6, 5.4, 6.7], "optB88-vdW": [0.27, 0.94, 4.3, 6.0, 7.2], "RPBE": [0.19, 0.94, 4.3, 6.0, 7.2], "bonds_at_the_saddle": "H–H 1.00 Å", "log10_prefactor": 14.2}, {"step": "H2* → H2(g)", "rev-vdW-DF2": [0.04, 0.04, 11.2, 11.1, 11.0], "r²SCAN+rVV10": [0.05, 0.05, 11.1, 11.1, 11.0], "optB88-vdW": [0.05, 0.05, 11.1, 11.0, 11.0], "RPBE": [-0.02, 0.0, 11.9, 11.6, 11.5], "log10_prefactor": 11.4}, {"step": "Cu* → Cu(s)", "values": "as above"}]}, "by_thermodynamics": {"about": "Each reactant's most favourable overall reaction by itself or with the film, whatever its rate, among the calculated solids and this network's gases, by rev-vdW-DF2's free energy at 300 °C.", "Cu(dmap)2": {"reaction": "Cu(dmap)2(g) → Cu(s) + 3 C(s) + CO2(g) + N2(g) + 6 CH4(g)", "electronic energy, and free energy at 200, 300 and 400 °C with each gas at 1 bar, in eV": {"rev-vdW-DF2": [-3.91, -9.41, -10.43, -11.43], "r²SCAN+rVV10": [-3.74, -9.24, -10.25, -11.26], "optB88-vdW": [-3.98, -9.49, -10.5, -11.51], "RPBE": [-5.63, -11.13, -12.14, -13.15]}, "agreement": "The functionals agree on the sign at 300 °C, where they differ by up to 1.89 eV, or 17% of its mean size."}, "HCOOH": {"reaction": "HCOOH(g) → 3/4 CO2(g) + 1/4 CH4(g) + 1/2 H2O(g)", "electronic energy, and free energy at 200, 300 and 400 °C with each gas at 1 bar, in eV": {"rev-vdW-DF2": [-0.48, -0.78, -0.84, -0.9], "r²SCAN+rVV10": [-0.51, -0.81, -0.87, -0.93], "optB88-vdW": [-0.5, -0.8, -0.86, -0.92], "RPBE": [-0.62, -0.92, -0.98, -1.04]}, "agreement": "The functionals agree on the sign at 300 °C, where they differ by up to 0.14 eV, or 16% of its mean size."}}, "decomposition_in_the_gas": {"method": "Single points in Gaussian bases in our DFT code, on PBE0-D3(BJ) structures, for the single steps that a search with the learned potential OrbMol-v2 found likeliest. Saddles have transition-state theory's rates, and bonds that break without one a ceiling, from rejoining at every collision. The rates are for 10 Pa of the vapour in 100 Pa of N2, and are forward ones alone, so less is lost where the products rejoin. Surfaces, chains and routes of several steps aren't counted, and can be far faster. Against 5 measured rates of silanes' and aluminium alkyls' eliminations at high pressure, the rates were off by a mean factor of 18.1 in ωB97M-V, 19.8 in PBE0-D3(BJ) and 86.0 in r²SCAN-D4. As free-energy barriers, in ωB97M-V, 8 differences between them of over 0.2 eV (0.68 on average) were 29% off, and 100% had the right sign. So ωB97M-V missed our pass mark (tenfold, with differences under 50% off and 85% right in sign). No transition metal's rate was checked, nor the slowing at low pressure. These rates aren't in the simulation.", "Cu(dmap)2": {"fastest_at_400_°C": "Cu(dmap)2 → CuH(dmap) + CH3N(CH3)CH2C(CH3)O", "log10 of the calculated channels' forward rate per second at 200, 300 and 400 °C": {"ωB97M-V": [-3.4, -0.4, 1.7], "PBE0-D3(BJ)": [-2.5, 0.4, 2.4], "r²SCAN-D4": [-1.3, 1.3, 3.2], "ωB97M(2)": [-3.2, -0.2, 1.9]}}, "HCOOH": {"fastest_at_400_°C": "HCOOH → H2O + CO", "log10 of the calculated channels' forward rate per second at 200, 300 and 400 °C": {"ωB97M-V": [-18.4, -13.1, -9.4], "PBE0-D3(BJ)": [-18.0, -12.8, -9.1], "r²SCAN-D4": [-16.7, -11.7, -8.2], "ωB97M(2)": [-18.3, -13.0, -9.3], "CCSD(T)": [-18.4, -13.1, -9.3]}}}}, "simulated_growth": {"about": "Simulated every 25 °C. Growth is the metal's atoms a nm² in the last cycle, and counts from 0.15. It's unlimited, as in chemical vapour deposition, if it's over 30 or if a dose of the precursor by itself still deposits over a quarter as much after 200 to 1,900 s of it, on the shared steps, which lack any traps or routes that this cycle's add. That deposit may then still be changing, by tenfold or more. What one reactant deposits otherwise is named at about that share, and etching is a net loss of the metal. Such rates assume an endless supply of gas. Self-limited growth needn't be saturated, since the cycle may clear the residues that stop a reactant by itself. A window is where growth is self-limited, the metal's share of the deposit is within 9 at.% of the film's, the precursor doesn't go on depositing with its residues, and no foreign solid is named. One is named only if it's favoured at the end of every dose (in unlimited growth, of the precursor's), among the elements and the incomplete set of compounds, nearly all binary, that were calculated. The face also has to hold over one atom a nm² of each of its foreign elements, even if only in whole ligands, so a solid may be favoured within a window too. Of several, the one that gains most for each of its atoms is named, though another may be more stable. All four functionals put every checked deposition from a halide, a carbonyl or RuO4 too far uphill, by about half of its enthalpy's mean size, so a lack of growth, or etching, may be false even where they agree.", "doubt": "Published ALD with this precursor runs at 80 to 175 °C, so any deposition by itself there, and the unlimited growth that follows from it, are probably false. As the precursor lands, a ligand already lets go of much of its hold on the metal, so its binding includes that, and its first barriers aren't those of the whole molecule. Whether a search finds such a form is partly chance, and can make similar precursors' binding differ by over 2 eV. The precursor's carbon has no sink in the model's main runs, so any that stays shuts the face, and limits the growth by assumption. A lack of deposition by the precursor alone, or a window's upper end, is therefore no sign that it's stable. In the other limit, if its carbon can also become graphite with no barrier, which may be too easy, the precursor alone first goes on depositing at 50 °C in rev-vdW-DF2. Only bare C atoms and chains become graphite, so any other fragments can jam the face, and delay that by over 100 K.", "rev-vdW-DF2": {"outcomes": {"50 to 650 °C": "unlimited growth"}, "°C": [100, 150, 200, 250, 300, 350, 400], "Cu in a cycle": [1000, 2500, 14000, 65000, 130000, 130000, 120000], "Cu from the precursor alone, with no sink for its carbon": [1000, 2500, 14000, 65000, 130000, 130000, 120000], "Cu from the precursor alone, if its residues can form solids, and its carbon graphite, with no barrier": [1000, 2500, 14000, 65000, 130000, 130000, 120000], "C left in broken ligands by its first dose": [0, 0, 0, 0, 0, 0, 0]}, "r²SCAN+rVV10": {"outcomes": {"50 to 350 °C": "unlimited growth", "375 to 625 °C": "unlimited growth, with solid C favoured", "650 °C": "unlimited growth"}, "°C": [100, 150, 200, 250, 300, 350, 400], "Cu in a cycle": [320, 760, 5500, 22000, 82000, 130000, 120000], "Cu from the precursor alone, with no sink for its carbon": [330, 760, 5400, 22000, 82000, 130000, 120000], "Cu from the precursor alone, if its residues can form solids, and its carbon graphite, with no barrier": [330, 760, 5400, 22000, 82000, 130000, 120000], "C left in broken ligands by its first dose": [0, 0.13, 0.042, 0.024, 0.014, 0.0089, 0.43]}, "optB88-vdW": {"outcomes": {"50 to 650 °C": "unlimited growth"}, "°C": [100, 150, 200, 250, 300, 350, 400], "Cu in a cycle": [88, 910, 8300, 38000, 120000, 130000, 120000], "Cu from the precursor alone, with no sink for its carbon": [88, 910, 8300, 38000, 120000, 130000, 120000], "Cu from the precursor alone, if its residues can form solids, and its carbon graphite, with no barrier": [88, 910, 8300, 38000, 120000, 130000, 120000], "C left in broken ligands by its first dose": [0, 0, 0, 0, 0, 0, 0]}, "RPBE": {"outcomes": {"50 to 650 °C": "no growth of Cu"}, "°C": [100, 150, 200, 250, 300, 350, 400], "Cu in a cycle": [0, 0, 0, 0, 0, 0, 0], "Cu from the precursor alone, with no sink for its carbon": [0, 0, 0, 0, 0, 0, 0], "Cu from the precursor alone, if its residues can form solids, and its carbon graphite, with no barrier": [0, 0, 0, 0, 0, 0, 0], "C left in broken ligands by its first dose": [0, 0, 0, 0, 0, 0, 0], "at_400_°C_where_the_cycles_give_no_growth": {"left_on_each_nm2": {}, "most_limiting_step": "Cu(dmap)2* → Cu(dmap)* + dmap*, in the dose and purge of Cu(dmap)2. Its barrier on the bare face is 0.59 eV. Made ten times faster both ways, it raises the growth a few cycles later from 2.9e-06 to 2.1e-05, the most of 17 tried that pile up no residue. Over the last 20 of 200 more cycles the mean growth is 2.1e-05 with that haste, and 2.9e-06 without."}}, "rev-vdW-DF2, if every adsorbate crowds every other": {"50 to 650 °C": "unlimited growth"}}, "one_simulated_cycle": {"about": "Cycle 33 of rev-vdW-DF2's simulation at 50 °C, on each nm². Only the largest amounts are given.", "doses": [{"dose": "Cu(dmap)2", "gases_given_off_less_taken_up": {"CH3N(CH3)CH2C(CH3)O(g)": 2200, "Cu(dmap)2(g)": -1300, "H2(g)": 890, "Hdmap(g)": 420, "HCOOH(g)": 2.6, "CO2(g)": 0.84}, "left_after_its_purge": {"dmap*": 2.0, "H*": 0.87}}, {"dose": "HCOOH", "gases_given_off_less_taken_up": {"HCOOH(g)": -11, "H2(g)": 8.1, "CO2(g)": 7.5, "Hdmap(g)": 2.0}, "left_after_its_purge": {"HCOO*": 3.4, "H*": 1.0}}]}, "simulated_window_up_to_400_°C": {"rev-vdW-DF2": "none", "r²SCAN+rVV10": "none", "optB88-vdW": "none", "RPBE": "none", "agreement": "No functional has one.", "rev-vdW-DF2, if every adsorbate crowds every other": "none"}}